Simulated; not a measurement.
{"property": "hyperfine couplings of a paramagnetic defect, as ESR and ENDOR would see them", "host": "monoclinic ZrO₂", "formula": "ZrO2", "defect": "Ru on a site of Zr", "symbol": "Ru_Zr", "charge": 2, "spin_S": "1", "method": "Every coupling is calculated by DFT, and not measured, in the plane-wave PAW program VASP 6.6.1 (a patched build), with the tensors as in Szász, Hornos, Marsman and Gali (Phys. Rev. B 88, 075202). Each is under its method's name: the screened hybrid HSE06; DD-PBE0, an unscreened hybrid with a share of 1/ε∞ = 0.206 of exact exchange (with ε∞ from r²SCAN in our DFT code); the meta-GGA r²SCAN; or the GGA PBEsol. With less exact exchange a trapped carrier tends to spread further. The cell has 144 sites, on r²SCAN's lattice from our DFT code, with the Γ point alone, a cutoff of 400 eV and the PAW files O, Ru_sv_GW and Zr_sv_GW. The starting structure and the spin came from an earlier search over sites, shapes and spins, in r²SCAN and HSE06 in our DFT code. HSE06 relaxed it at that spin, aiming at forces under 0.05 eV/Å. Each method was then made self-consistent at that one structure and spin, from HSE06's orbitals. The contact term includes VASP's perturbative term for the core's polarisation at O and Ru, which VASP finds with a GGA's potential in every method. It leaves out the frozen core's polarisation at Zr. No zero-field splitting is given, since this method can't give one for spins on heavier atoms or on separate anions. The calculation is scalar-relativistic, with no spin–orbit coupling, and so has no g shift and no orbital term. It has no vibrations either. Nuclear spins, moments and abundances are from EasySpin's table, after Stone (IAEA INDC(NDS)-0658 and 0650).", "lab_check": "For transition-metal guests' own nuclei, the method missed its check against 28 measured couplings: HSE06's median error in a coupling's size was 39%, with 8 within 30%. DD-PBE0's was 39%, r²SCAN's 51% and PBEsol's 48%. Even the 16 d³ and d⁵ ions of V to Fe, which have little orbital moment, were all too small in size in HSE06, by 30 to 57%. The 5 d⁷ and d⁸ ions of Co, Ni and Cu, whose orbital term is left out, were all too large, by 15 to 216%. For nuclei other than transition-metal guests' own, the method passed its check against 73 measured couplings of 45 centres: HSE06's median error in a coupling's size was 7%, with 65 within 30%. DD-PBE0's was 7%, r²SCAN's 10% and PBEsol's 19%. HSE06's median error in 16 measured quadrupole couplings' sizes was 8%, and 58 of 71 centres had the point group of their source's model. Signs weren't checked, and many of the measured values were read from abstracts or from others' tables. Another 8 measured centres have no finished calculation.", "known_error": "In tests in HSE06 on a few centres, the largest coupling of the atom with the most spin changed by up to 7% in a cell twice as large (5 centres, in SiC, AlN, Si₃N₄ and HfO₂), by up to 3% with a higher cutoff and finer grids (9 centres), and by under 1% when relaxed further (10). In the first two of those tests, weaker couplings changed by up to 11% and 6%. All of those were at the Γ point. For five more centres in smaller cells of InGaZnO₄, In₂O₃ and ZnO, three of them at a mean-value point, the higher cutoff and finer grids changed none by over 4%. In narrower gaps the spin reaches further, and the errors are larger: for Se⁺ in Si, in PBEsol, 512 sites on a mesh changed the nearest Si's coupling by about 20%, and a weaker one by over a factor of two. Each PAW file was tested on a few small radicals or free ions, against all-electron X2C in PySCF in the same functional, with the coupling's operator by our own code. Each isotope below has VASP's error in a for the worst test with s-like spin, and for the worst with pure p or d spin, whose a comes from polarisation alone, where there was such a test. Those errors are percentages of the all-electron HSE06 value, and a positive one lies on the side away from zero. With p or d spin, much of r²SCAN's and PBEsol's difference from HSE06 in a is this error in the core's treatment, so b and the atoms' spins compare the functionals more fairly. The field gradients weren't tested in that way. Quadrupole couplings of B, Zn, Ga, Ge and In may be somewhat off. Searching 47 defects again, with three times the random moves, found a state that was over 0.1 eV lower at 5 of their 154 stable charges (3%), all in oxides.", "definitions": "Couplings are for H = S·A·I, with the state's whole spin S, and include the sign of the isotope's magnetic moment. The isotropic part a is the contact term. The axial part b is half of the dipolar principal value of largest size, so an axial tensor has a + 2b along its axis and a − b across it. At g = 2, 28.0 MHz splits a line by 1 mT. Vzz is the electric field gradient's principal value of largest size, and η is |Vxx − Vyy|/|Vzz|. In the methods other than HSE06, b and Vzz are from the principal values whose axes lie nearest to HSE06's. An atom's spin is the net spin, in electrons, of all the space that is nearer to it than to any other atom, so a vacancy's is shared among its neighbours. The parts by angular momentum are those within its PAW sphere, which misses much of a diffuse orbital and can take in some of a neighbour's. Places are in Å from the defect's middle. They and the axes are in the Cartesian frame of the primitive cell below. A small v is a vacancy.", "notes": ["Another state, with S = 2, was relaxed too, and in HSE06 lies 0.09 eV above this one, which is too close to tell which is the ground state.", "Spin lies in the d shell of Ru. Except in high-spin d⁵ and octahedral d³, the missing orbital term can change its couplings by up to a factor of three, or even their sign.", "The quadrupole coupling of Ru may be somewhat off, through its PAW file.", "A small a of Zr is rough, and wasn't used in finding the point group. The couplings were calculated with VASP's fine grid doubled. "], "structure_in_HSE06": {"in_words": "One Ru lies on a 7-fold site of Zr, with 7 O at 1.84 to 2.15 Å.", "atoms_as_element_x_y_z_spin": ["Ru 0.00 0.00 0.00 1.38", "O -1.50 -1.05 -0.22 0.20", "O -1.13 1.35 0.72 0.22", "O -0.72 0.65 -1.73 0.04", "O 1.47 1.05 -0.88 0.05", "O 0.61 -1.39 1.35 0.08", "O 1.07 0.96 1.55 -0.04", "O 1.04 -1.49 -1.16 0.02"]}, "spin_on_all_atoms_by_element": {"HSE06": {"O": 0.61, "Ru": 1.38, "Zr": 0.01}, "DD-PBE0": {"O": 0.64, "Ru": 1.35, "Zr": 0.01}, "r²SCAN": {"O": 0.68, "Ru": 1.3, "Zr": 0.01}, "PBEsol": {"O": 0.8, "Ru": 1.17, "Zr": 0.03}}, "isotopes": {"¹⁰¹Ru": {"I": "5/2", "γ/2π_MHz/T": -2.195, "Q_barn": 0.46, "natural_abundance_percent": 17.06, "tests_on_radicals": {"with pure d spin": {"all_electron_a_in_HSE06_MHz": 149, "VASP's_error_percent": {"HSE06": 1, "r²SCAN": 4, "PBEsol": 0}}}}, "¹⁷O": {"I": "5/2", "γ/2π_MHz/T": -5.774, "Q_barn": -0.0256, "natural_abundance_percent": 0.038, "tests_on_radicals": {"with s-like spin": {"all_electron_a_in_HSE06_MHz": -275, "VASP's_error_percent": {"HSE06": 3, "r²SCAN": 15, "PBEsol": 6}}, "with pure p spin": {"all_electron_a_in_HSE06_MHz": -58.8, "VASP's_error_percent": {"HSE06": 5, "r²SCAN": 69, "PBEsol": 19}}, "VASP's_error_in_b_in_HSE06_percent": 2}}, "⁹¹Zr": {"I": "5/2", "γ/2π_MHz/T": -3.975, "Q_barn": -0.176, "natural_abundance_percent": 11.22, "tests_on_radicals": {"with pure d spin": {"all_electron_a_in_HSE06_MHz": 241, "VASP's_error_percent": {"HSE06": 16, "r²SCAN": 58}}, "with s-like spin": {"all_electron_a_in_HSE06_MHz": -255, "VASP's_error_percent": {"HSE06": -12, "r²SCAN": -9, "PBEsol": -10}}, "VASP's_error_in_b_in_HSE06_percent": 0}}}, "about_the_shells": "No symmetry was imposed on the runs. The approximate point group has those of the crystal's operations that keep the nearby atoms within 0.07 Å (0.2 Å in a flexible network, if its bonds match), and the main spins and their couplings within 15%, in HSE06 or on a mesh if one was run. Spins and tensors are averaged over it, since the supercell and its k-point often have less symmetry than the defect. Where they split like nuclei by more than that, the group found is too low. A shell is the nuclei of one element that lie about as far from the defect's middle and whose principal values match within about 5% of the largest, by symmetry or by chance. Its values are their mean, and its place, neighbours and axis are those of one of them. Only the defect's own atoms, those with the most spin and the most strongly coupled are given, and none that lies nearly as close to the defect's image in the next cell. The values are for one frozen structure, whose spin can be gathered on fewer atoms than ESR finds. A real centre that hops or tunnels between like distortions shows their average, and one on another of the host's sites may differ.", "approximate_point_group": "C1", "shells": [{"nucleus": "¹⁰¹Ru", "count": 1, "role": "the defect's own and the one with the most spin in HSE06", "place_Å": "0.00 0.00 0.00", "neighbours": "7 O at 1.84 to 2.15 Å", "spin_on_each_atom": {"HSE06": 1.38, "DD-PBE0": 1.346, "r²SCAN": 1.304, "PBEsol": 1.172}, "spin_in_its_sphere_in_HSE06": {"s": 0.006, "p": 0.01, "d": 1.345}, "isotropic_a_MHz": {"HSE06": 64.6, "DD-PBE0": 63.6, "r²SCAN": 57.1, "PBEsol": 40.0}, "core's_part_of_a_in_HSE06_MHz": 20.7, "axial_b_MHz": {"HSE06": -8.9, "DD-PBE0": -8.84, "r²SCAN": -7.96, "PBEsol": -8.09}, "principal_values_in_HSE06_MHz": [81.4, 65.6, 46.8], "quadrupole_coupling_eQVzz/h_MHz": {"HSE06": 111, "DD-PBE0": 110, "r²SCAN": 108, "PBEsol": 110}, "η_in_HSE06": 0.12}, {"nucleus": "¹⁷O", "count": 1, "place_Å": "-1.13 1.35 0.72", "from_the_nearest_atom_with_the_most_spin_Å": 1.9, "neighbours": "1 Ru at 1.90 Å and 2 Zr at 2.21 to 2.22 Å", "spin_on_each_atom": {"HSE06": 0.216, "DD-PBE0": 0.22, "r²SCAN": 0.221, "PBEsol": 0.231}, "spin_in_its_sphere_in_HSE06": {"s": 0.003, "p": 0.171}, "isotropic_a_MHz": {"HSE06": -8.51, "DD-PBE0": -7.53, "r²SCAN": -13.4, "PBEsol": -3.63}, "core's_part_of_a_in_HSE06_MHz": 14.6, "axial_b_MHz": {"HSE06": -13.9, "DD-PBE0": -13.8, "r²SCAN": -12.6, "PBEsol": -12.3}, "principal_values_in_HSE06_MHz": [-36.4, 12.1, -1.22], "axis_of_b_in_HSE06": "-0.44 -0.54 0.72", "quadrupole_coupling_eQVzz/h_MHz": {"HSE06": -6.65, "DD-PBE0": -6.51, "r²SCAN": -6.29, "PBEsol": -5.77}, "η_in_HSE06": 0.42}, {"nucleus": "¹⁷O", "count": 1, "place_Å": "-1.50 -1.05 -0.22", "from_the_nearest_atom_with_the_most_spin_Å": 1.84, "neighbours": "1 Ru at 1.84 Å and 2 Zr at 2.29 to 2.30 Å", "spin_on_each_atom": {"HSE06": 0.195, "DD-PBE0": 0.195, "r²SCAN": 0.178, "PBEsol": 0.186}, "spin_in_its_sphere_in_HSE06": {"s": 0.004, "p": 0.153}, "isotropic_a_MHz": {"HSE06": -10.6, "DD-PBE0": -9.59, "r²SCAN": -13.5, "PBEsol": -5.77}, "core's_part_of_a_in_HSE06_MHz": 13.1, "axial_b_MHz": {"HSE06": -12.3, "DD-PBE0": -12.3, "r²SCAN": -11.3, "PBEsol": -11.0}, "principal_values_in_HSE06_MHz": [-35.3, 6.82, -3.36], "axis_of_b_in_HSE06": "-0.53 0.84 0.08", "quadrupole_coupling_eQVzz/h_MHz": {"HSE06": -5.66, "DD-PBE0": -5.52, "r²SCAN": -5.28, "PBEsol": -4.8}, "η_in_HSE06": 0.23}, {"nucleus": "¹⁷O", "count": 1, "place_Å": "0.61 -1.39 1.35", "from_the_nearest_atom_with_the_most_spin_Å": 2.03, "neighbours": "1 Ru at 2.03 Å and 3 Zr at 2.23 to 2.40 Å", "spin_on_each_atom": {"HSE06": 0.079, "DD-PBE0": 0.083, "r²SCAN": 0.09, "PBEsol": 0.102}, "spin_in_its_sphere_in_HSE06": {"s": 0.002, "p": 0.058}, "isotropic_a_MHz": {"HSE06": -5.34, "DD-PBE0": -5.1, "r²SCAN": -8.49, "PBEsol": -3.82}, "core's_part_of_a_in_HSE06_MHz": 4.99, "axial_b_MHz": {"HSE06": 5.32, "DD-PBE0": 5.23, "r²SCAN": 5.14, "PBEsol": 4.77}, "principal_values_in_HSE06_MHz": [-16.0, -5.35, 5.3], "quadrupole_coupling_eQVzz/h_MHz": {"HSE06": -6.09, "DD-PBE0": -5.96, "r²SCAN": -5.63, "PBEsol": -5.15}, "η_in_HSE06": 0.34}, {"nucleus": "¹⁷O", "count": 1, "place_Å": "1.07 0.96 1.55", "from_the_nearest_atom_with_the_most_spin_Å": 2.11, "neighbours": "1 Ru at 2.11 Å, 3 Zr at 2.22 to 2.32 Å and 2 O at 2.38 to 2.40 Å", "spin_on_each_atom": {"HSE06": -0.041, "DD-PBE0": -0.033, "r²SCAN": -0.023, "PBEsol": -0.003}, "spin_in_its_sphere_in_HSE06": {"s": -0.001, "p": -0.042}, "isotropic_a_MHz": {"HSE06": 2.55, "DD-PBE0": 1.92, "r²SCAN": 1.18, "PBEsol": 0.15}, "core's_part_of_a_in_HSE06_MHz": -3.35, "axial_b_MHz": {"HSE06": 5.4, "DD-PBE0": 4.79, "r²SCAN": 3.99, "PBEsol": 2.56}, "principal_values_in_HSE06_MHz": [13.4, -3.99, -1.7], "axis_of_b_in_HSE06": "0.41 0.44 0.80", "quadrupole_coupling_eQVzz/h_MHz": {"HSE06": -7.17, "DD-PBE0": -7.01, "r²SCAN": -6.63, "PBEsol": -6.09}, "η_in_HSE06": 0.1}, {"nucleus": "¹⁷O", "count": 1, "place_Å": "-0.72 0.65 -1.73", "from_the_nearest_atom_with_the_most_spin_Å": 1.99, "neighbours": "1 Ru at 1.99 Å and 2 Zr at 2.12 to 2.13 Å", "spin_on_each_atom": {"HSE06": 0.038, "DD-PBE0": 0.041, "r²SCAN": 0.045, "PBEsol": 0.052}, "spin_in_its_sphere_in_HSE06": {"s": 0.001, "p": 0.025}, "isotropic_a_MHz": {"HSE06": -4.43, "DD-PBE0": -4.34, "r²SCAN": -5.9, "PBEsol": -3.81}, "core's_part_of_a_in_HSE06_MHz": 2.11, "axial_b_MHz": {"HSE06": -4.18, "DD-PBE0": -4.16, "r²SCAN": -4.04, "PBEsol": -3.96}, "principal_values_in_HSE06_MHz": [-12.8, -2.3, 1.8], "axis_of_b_in_HSE06": "-0.59 0.80 0.01", "quadrupole_coupling_eQVzz/h_MHz": {"HSE06": -6.6, "DD-PBE0": -6.45, "r²SCAN": -6.05, "PBEsol": -5.59}, "η_in_HSE06": 0.23}, {"nucleus": "¹⁷O", "count": 1, "place_Å": "1.47 1.05 -0.88", "from_the_nearest_atom_with_the_most_spin_Å": 2.01, "neighbours": "1 Ru at 2.01 Å and 3 Zr at 2.21 to 2.34 Å", "spin_on_each_atom": {"HSE06": 0.046, "DD-PBE0": 0.051, "r²SCAN": 0.058, "PBEsol": 0.071}, "spin_in_its_sphere_in_HSE06": {"s": 0.001, "p": 0.029}, "isotropic_a_MHz": {"HSE06": -2.84, "DD-PBE0": -2.72, "r²SCAN": -5.22, "PBEsol": -1.78}, "core's_part_of_a_in_HSE06_MHz": 2.63, "axial_b_MHz": {"HSE06": 4.74, "DD-PBE0": 4.53, "r²SCAN": 4.3, "PBEsol": 3.77}, "principal_values_in_HSE06_MHz": [-11.8, 6.63, -3.31], "quadrupole_coupling_eQVzz/h_MHz": {"HSE06": -6.88, "DD-PBE0": -6.73, "r²SCAN": -6.42, "PBEsol": -5.79}, "η_in_HSE06": 0.18}, {"nucleus": "⁹¹Zr", "count": 1, "place_Å": "-0.43 2.15 2.66", "from_the_nearest_atom_with_the_most_spin_Å": 3.45, "neighbours": "7 O at 2.04 to 2.27 Å", "spin_on_each_atom": {"HSE06": 0.002, "DD-PBE0": 0.002, "r²SCAN": 0.003, "PBEsol": 0.004}, "spin_in_its_sphere_in_HSE06": {"s": 0.001, "p": 0.001}, "isotropic_a_MHz": {"HSE06": -5.04, "DD-PBE0": -5.09, "r²SCAN": -4.75, "PBEsol": -5.19}, "axial_b_MHz": {"HSE06": -1.06, "DD-PBE0": -1.08, "r²SCAN": -1.14, "PBEsol": -1.28}, "principal_values_in_HSE06_MHz": [-7.16, -4.15, -3.81], "axis_of_b_in_HSE06": "0.11 0.59 0.80", "quadrupole_coupling_eQVzz/h_MHz": {"HSE06": -28.0, "DD-PBE0": -27.9, "r²SCAN": -27.6, "PBEsol": -27.4}, "η_in_HSE06": 0.4}], "agreement_between_methods": {"about": "Each is against HSE06. The overlap is 1 − Σ|s − s′|/Σ(|s| + |s′|) over all atoms, and is 1 where their spins are the same. The counts and the mean are over the shells above that have a principal value of 5 MHz or more in HSE06, and the mean is of the changes' sizes, in the principal value whose axis lies nearest to that of HSE06's largest. DD-PBE0 has nearly HSE06's share of exact exchange in this host, so their agreement is little test.", "DD-PBE0": {"overlap_of_the_atoms'_spins": 0.98, "shells_with_the_same_sign_of_a": "8 of 8", "same_strongest_shell": true, "mean_change_in_the_largest_principal_value_percent": 3}, "r²SCAN": {"overlap_of_the_atoms'_spins": 0.96, "shells_with_the_same_sign_of_a": "8 of 8", "same_strongest_shell": true, "mean_change_in_the_largest_principal_value_percent": 13}, "PBEsol": {"overlap_of_the_atoms'_spins": 0.89, "shells_with_the_same_sign_of_a": "8 of 8", "same_strongest_shell": true, "mean_change_in_the_largest_principal_value_percent": 22}}, "host_crystal": {"space_group": "P2_1/c", "primitive_cell_Å": ["5.1534 0.0000 -0.0098", "0.0000 5.2249 0.0000", "-0.8617 0.0000 5.2606"], "supercell_matrix": [[-1, -2, -1], [1, -2, 1], [-2, 1, 1]], "nearest_image_Å": 12.5}, "run_times": ["a rough start in PBEsol or PBEsol+U, an HSE06 relaxation, and the couplings in HSE06 and then in the three other methods, in VASP (144 atoms): 12,633 s on 16 vCPUs (AMD EPYC).", "a rough start in PBEsol or PBEsol+U and an HSE06 relaxation of the other state, in VASP (144 atoms): 4,205 s on 16 vCPUs (AMD EPYC)."]}